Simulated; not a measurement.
{"formula": "RuSi", "space_group": "P2_13", "property": "dielectric response", "method": {"name": "r²SCAN perturbation theory, at 0 K", "program": "dft", "known_error": "In our tests against measurements, in r²SCAN, electronic permittivities over 5, in transition metals' compounds, were typically 16% too high (12 crystals), and static ones over 40 were from 6 to 130% too high, the largest worst (8, mostly measured at room temperature)."}, "notes": ["The indices and the reflectance, at normal incidence, hold well below the gap and above the vibrations, and the polarisability is by Clausius and Mossotti's relation.", "Tensors have x along a and y in the plane of a and b, and a Born tensor is that of the atom at its site's listed position, with a row for each direction of the field.", "The listed frequencies are harmonic, at Γ and transverse, with each degenerate set given once. Stability away from Γ wasn't calculated.", "The static permittivity is for a cell that keeps its shape, so it leaves out any part from a piezoelectric strain.", "The remaining notes are on the crystal's structure and ground state.", "In an intermetallic compound, boride, carbide or silicide of a transition metal, the gap in r²SCAN can be too wide as well as too narrow."], "caution": "Some of these results are doubtful; see the notes after them.", "structure": {"cell": {"a": 4.705}, "sites": [["Ru", "4a", 0.1205, 0.1205, 0.1205], ["Si", "4a", 0.4123, 0.4123, 0.4123]], "relaxed_in": "r²SCAN", "starting_structure": "a calculated one from the Materials Project"}, "values": {"static_permittivity": 49.8, "electronic_permittivity": 34.5, "ionic_permittivity": 15.2, "refractive_index": 5.88, "principal_refractive_indices": [5.877, 5.877, 5.877], "birefringence": 0.0, "reflectance_below_the_gap": 0.503, "electronic_polarisability_Å3_per_formula_unit": 5.7, "static_permittivity_tensor": [[49.8, 0, 0], [0, 49.8, 0], [0, 0, 49.8]], "electronic_permittivity_tensor": [[34.5, 0, 0], [0, 34.5, 0], [0, 0, 34.5]], "born_charges_e": [{"site": "Ru", "mean": -4.31, "tensor": [[-4.31, 0.43, 0.52], [0.52, -4.31, 0.43], [0.43, 0.52, -4.31]]}, {"site": "Si", "mean": 4.31, "tensor": [[4.31, -0.05, 0.39], [0.39, 4.31, -0.05], [-0.05, 0.39, 4.31]]}], "infrared_active_frequencies_cm-1": [202, 263, 306, 318, 446], "permittivity_that_each_adds": [1.89, 0.01, 5.28, 5.65, 2.39], "other_optical_frequencies_cm-1": [166, 175, 305, 406], "highest_polar_longitudinal_frequency_cm-1": 466}, "ground_state": {"method": "r²SCAN", "program": "dft", "energy_above_hull_meV_per_atom": 0, "magnetic_order": "none"}, "notes_on_the_results": {"notes": ["Of the 15.2 that the ions add to the mean permittivity, 5.65 comes from the vibration at 318 cm⁻¹ (kinetic energy 76% Si and 24% Ru), 5.28 from that at 306 cm⁻¹ (67% Si and 33% Ru) and 2.39 from that at 446 cm⁻¹ (90% Si and 10% Ru). The lowest vibration that adds 0.1 or more is at 202 cm⁻¹ (76% Ru and 24% Si), and adds 1.89. The polar vibrations' mean frequency, weighted by what each adds and taken over inverse squares, is 298 cm⁻¹.", "The lowest optical vibration's kinetic energy is 99% Ru, and the highest one's 90% Si and 10% Ru.", "With so narrow a gap the electronic permittivity can be far off."]}, "run_times": {"this_property": ["r²SCAN DFPT Γ-point phonons, permittivity and Born charges with their ground state (8 atoms, 432 k-points, 432-point k-mesh for the field's response in a reduced basis): 4.0 min on 16 vCPUs (Intel Xeon)."]}}